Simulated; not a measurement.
{"formula": "LaY4Sc2", "space_group": "P1", "property": "altermagnetism and spin splitting", "method": {"name": "r²SCAN", "program": "dft", "known_error": "Its classing of a given order agreed with a second analysis for all 137 antiferromagnets in our tests, so it is as sure as the calculated order and structure."}, "notes": ["These values belong to the calculated collinear order, which may well not be the real one, and another order would have others."], "caution": "The crystal's structure or ground state is in some doubt; see the notes after the results.", "values": {"is_altermagnet": false, "largest_spin_moment_within_a_sphere_μB": 0.22}, "structure": {"cell": {"a": 6.992, "b": 8.552, "c": 8.785, "alpha": 115.63, "beta": 100.18, "gamma": 101.2}, "sites": [["La", "1a", 0, 0, 0], ["La", "1a", 0.2907, 0.6814, 0.5657], ["Y", "1a", 0.0126, 0.8357, 0.307], ["Y", "1a", 0.1119, 0.5617, 0.9072], ["Y", "1a", 0.3902, 0.4144, 0.1625], ["Y", "1a", 0.4074, 0.238, 0.4451], ["Y", "1a", 0.5077, 0.0085, 0.0341], ["Y", "1a", 0.6107, 0.5655, 0.8956], ["Y", "1a", 0.7007, 0.116, 0.7213], ["Y", "1a", 0.9052, 0.2523, 0.4425], ["Sc", "1a", 0.2105, 0.1397, 0.7296], ["Sc", "1a", 0.5179, 0.8322, 0.2983], ["Sc", "1a", 0.7821, 0.6673, 0.5434], ["Sc", "1a", 0.8796, 0.4118, 0.159]], "relaxed_in": "r²SCAN", "starting_structure": "a calculated one from the Alexandria database"}, "ground_state": {"method": "r²SCAN", "program": "dft", "energy_above_hull_meV_per_atom": 82, "magnetic_order": "antiferromagnetic", "kind_of_order_is_decided_in_this_method": false}, "notes_on_the_results": {"notes": ["In the calculated order, spins are parallel out to 3.14 Å, and opposed in all of the Sc4–Y8 pairs at 3.31 Å and in none of the Sc1–Y4 pairs at 3.38 Å. An element's sites are numbered as they come in the structure. The real crystal's pattern can be another.", "It isn't an altermagnet, since a translation takes one spin's atoms to the other's, which makes the two spins' bands the same at every k-point. None of the orders that were searched is one.", "The remaining notes are on the crystal's structure and ground state.", "The magnetic order is undecided, since the lowest states are too close to rank with confidence. DFT often gives a metal weak moments that the real one lacks, so this one's may not be real."]}}